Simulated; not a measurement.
{"formula": "Sr2CaAgN", "space_group": "P4/mmm", "property": "orbital make-up of the electronic states", "method": {"name": "r²SCAN+rVV10, with Löwdin's projections of the states", "program": "our DFT code", "known_error": "In our tests on 61 crystals, our DFT code and VASP agreed within 0.05 eV on a centre and 1 point on a share nine times in ten, but another choice of orbitals often changes a share by 10 to 60% of itself, and typically moves a centre by 0.1 eV, or by 0.3 for an early metal's d and 0.7 for a metal's p."}, "notes": ["Our DFT code projects the states on free atoms' orbitals, made orthogonal by Löwdin's method, and our own script averages over energy, so counts and shares are approximate.", "A shell's centre is the mean energy of the middle 80% of its filled states, over all its element's atoms, and its marks are the means around their 10% and 90% points. Its count includes its share of the bonds, so a formally empty shell has one too.", "What a shell has below the lowest energy that is counted, as in the 2s bands of N, O and F, is left out, so its count can be short.", "Energies are from the Fermi level, and states are counted down to −12 eV. A shell may have gaps between its marks, so its centre is a mean and needn't be a level. Weight in a distant band can pull a mark far out, and the centre too.", "Densities of states are of both spins, and are converged to about 5%, except beside narrow peaks and in dips. Those at the Fermi level are averaged over about 0.1 eV, so beside a steep edge they take in its tail.", "The rest of the states lies in shells that aren't named, such as most elements' outer s, or in no orbital, as between the atoms. Most metals' empty p shells aren't projected on, so their neighbours' counts and shares take in part of that weight.", "The empty d shells of Sr and Ca are projected on for the shares, and not for the counts.", "The d shells of Sr and Ca are wide enough to take in part of the neighbours' states, so their weight at the Fermi level can be too high."], "structure": {"cell": {"a": 5.227, "c": 4.808}, "sites": [["Sr", "2e", 0, 0.5, 0.5], ["Ca", "1a", 0, 0, 0], ["Ag", "1c", 0.5, 0.5, 0], ["N", "1b", 0, 0, 0.5]], "relaxed_in": "r²SCAN+rVV10", "starting_structure": "a calculated one from the Alexandria database"}, "values": {"filled_shells": {"Ag 4d": {"electrons_per_atom": 9.9, "centre_eV": -4.78, "lower_mark_eV": -4.8, "upper_mark_eV": -4.7}, "N 2p": {"electrons_per_atom": 4.9, "centre_eV": -1.79, "lower_mark_eV": -2.6, "upper_mark_eV": -1.0}}, "states_at_the_fermi_level_per_eV_per_atom": 0.54, "mean_states_per_eV_per_atom_in_ranges_from_the_fermi_level": {"−1.5 to 0 eV": 0.49, "−0.3 to 0 eV": 0.53, "0 to 0.3 eV": 0.64, "0 to 1.5 eV": 0.52}, "shares_at_the_fermi_level_percent": {"Sr 4d": 40, "Ca 3d": 15, "N 2p": 7, "Ag 4d": 1, "the rest": 37}, "states_at_the_fermi_level_per_eV_per_atom_of_its_element": {"Sr 4d": 0.54, "Ca 3d": 0.4, "Ag 4d": 0.02, "N 2p": 0.18}}, "ground_state": {"method": "r²SCAN+rVV10", "program": "our DFT code", "energy_above_hull_meV_per_atom": 88, "magnetic_order": "none"}, "notes_on_the_results": {"notes": ["Within 1.5 eV of the Fermi level the density of states, per eV and atom and averaged over about 0.1 eV, is highest (0.90) at +0.65 eV. It stays above half of that from −0.47 to +0.97 eV. Within 1.5 eV of the Fermi level it is lowest (0.18) at the upper end of that range."]}, "run_times": {"this_property": ["Our DFT code, r²SCAN+rVV10 single point with density of states, 2 runs (5 atoms, 392 k-points, 2,366-point k-mesh for the density of states): 7 to 20 s each on 16 vCPUs.", "Of these, the runs added for the analysis of the shells (methods run: r²SCAN+rVV10) used 1.9 vCPU-minutes.", "Of these, the runs added for the analysis of the Fermi level (methods run: r²SCAN+rVV10) used 5.3 vCPU-minutes.", "A calculation may also rest on runs that weren't added for it."]}}